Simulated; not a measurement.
{"formula": "RuRhAlSi", "space_group": "F-43m", "property": "Mössbauer parameters", "of": {"nucleus": "99Ru"}, "method": {"name": "r²SCAN", "program": "dft", "known_error": "In our tests its isomer shifts missed 11 measured ones by 0.06 mm/s on average, of a range of 1.9."}, "notes": ["The parameters are for atoms at rest. Velocities are for the γ ray of 89.4 keV.", "The isomer shift is against Ru metal, from the density at the nucleus by a straight line that is fitted to the measured shifts of 11 sites. Four of those are complex ions, which we calculated in salts of our own choice."], "structure": {"cell": {"a": 5.882}, "sites": [["Ru", "4a", 0, 0, 0], ["Rh", "4b", 0.5, 0.5, 0.5], ["Al", "4c", 0.25, 0.25, 0.25], ["Si", "4d", 0.75, 0.75, 0.75]], "relaxed_in": "r²SCAN", "starting_structure": "a calculated one from the Alexandria database"}, "values": {"sites": {"Ru": {"isomer_shift_mm_per_s": -0.5, "quadrupole_coupling_mm_per_s": 0}}}, "ground_state": {"method": "r²SCAN", "program": "dft", "energy_above_hull_meV_per_atom": 70, "magnetic_order": "none"}, "notes_on_the_results": {"notes": ["By Löwdin's projections, Ru's d orbitals hold 7.68 electrons. These counts move charge from anions to cations, so they compare only between sites with like neighbours, and to about 0.03 electron."]}, "run_times": {"this_property": ["r²SCAN single point with electric field gradients, 2 runs (4 atoms): 13 s (20×20×20 k-mesh) and 25 s (27×27×27 k-mesh) on 4 vCPUs (AMD EPYC).", "r²SCAN single point (4 atoms, 16×16×16 k-mesh): 13 s on 4 vCPUs (Intel Xeon).", "Together these used 3.4 vCPU-minutes."]}}